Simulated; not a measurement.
{"formula": "Cs2AgBi", "space_group": "Cmcm", "property": "relaxed structure and formation energy", "method": {"name": "r²SCAN+rVV10", "program": "our DFT code"}, "notes": ["A learned potential took the relaxation's first steps, and DFT finished it. No distortion of lower symmetry was looked for, except any that an order of spins or orbitals brings, so the crystal may be unstable against one.", "The values with spin–orbit coupling rest on a further run, with no atom moved. All the others leave it out. In our tests on six compounds, our DFT code and VASP differed by 0.01 eV per atom on average in the coupling's effect on the formation energy.", "The hull is built from a list of measured and predicted phases of these elements, in the same method. Most of those were relaxed by a learned potential and then loosely by DFT, which in a few left the potential's cell as it was.", "In our tests the cohesive energies of 22 transition metals missed by 0.4 eV per atom on average, and a compound carries its elements' errors in proportion.", "Without spin–orbit coupling, which lowers free atoms of Tl, Pb, Bi and Po, the cohesive energy is too high.", "The formation energy is relative to bcc Cs, fcc Ag and rhombohedral Bi.", "Our list of phases has no other structure of this formula, so none was compared.", "The gap in r²SCAN+rVV10 is typically 20 to 30% too narrow, by our tests.", "With spin–orbit coupling a gap in r²SCAN+rVV10 is usually too narrow, so it needn't be nearer the real one than the gap without."], "values": {"formation_energy_eV_per_atom": -0.427, "energy_above_hull_meV_per_atom": 0, "cohesive_energy_eV_per_atom": 2.25, "band_gap_eV": 1.24, "gap_is_direct": true, "least_direct_gap_eV": 1.24, "density_g_per_cm3": 5.69, "volume_Å3_per_atom": 42.54, "magnetic_order": "none", "formation_energy_with_spin_orbit_eV_per_atom": -0.417, "band_gap_with_spin_orbit_eV": 1.03, "least_direct_gap_with_spin_orbit_eV": 1.21, "dimensions_of_bonding": 3, "is_polar": false, "nearest_neighbours_Å": {"Ag–Bi": 2.76, "Cs–Ag": 3.89}, "neighbours": {"Cs": "4 Ag (2 at 3.89 and 2 at 4.45 Å), 7 Cs at 3.94 to 4.65 Å and 4 Bi (1 at 3.95, 1 at 3.96 and 2 at 4.02 Å)", "Ag": "2 Bi at 2.76 Å (180° apart), 2 Ag at 3.43 Å and 8 Cs (4 at 3.89 and 4 at 4.45 Å)", "Bi": "2 Ag at 2.76 Å (77° apart) and 8 Cs (2 at 3.95, 2 at 3.96 and 4 at 4.02 Å)"}, "lowest_mixture_of_other_formulas": [{"formula": "Cs2Bi", "space_group": "Pnma", "share_of_atoms": 0.75, "formation_energy_eV_per_atom": -0.561, "structure_is_by_analogy": true}, {"formula": "Ag", "share_of_atoms": 0.25}], "energy_above_that_mixture_meV_per_atom": -6}, "structure": {"cell": {"a": 11.68, "b": 8.486, "c": 6.868}, "sites": [["Cs", "8g", 0.1688, 0.3394, 0.25], ["Ag", "4a", 0, 0, 0], ["Bi", "4c", 0, 0.7447, 0.25]], "relaxed_in": "r²SCAN+rVV10", "before_relaxation": {"source": "a calculated one, made by putting other elements into a structure from the Materials Project or the Crystallography Open Database and relaxing it with the learned potential PET-OMat", "space_group": "Cmcm", "cell": {"a": 12.095, "b": 8.587, "c": 7.155}, "sites": [["Cs", "8g", 0.1669, 0.3333, 0.25], ["Ag", "4a", 0, 0, 0], ["Bi", "4c", 0, 0.7474, 0.25]]}}, "notes_on_the_results": {"notes": ["The relaxed crystal is itself among the listed phases, one built by analogy with a form of K₂AgBi.", "No moments survive from a start with parallel spins.", "The band gap is direct, at Γ."], "on_the_method": {"known_error": "On compounds with a large volume per atom in our tests, it missed measured formation enthalpies by 0.06 eV per atom and volumes by 1.7% on average. Its competing phases and elements may have used any of our builds. Put on one zero, their energies agreed within 0.13 meV per atom in nine of ten, but about one magnetic run in fifty ended in another state."}}, "run_times": {"relaxation_and_ground_state": ["The learned potential PET-MAD, first guess at the structure, which DFT may not use (8 atoms): 11 s on 4 vCPUs (AMD EPYC).", "Our DFT code, r²SCAN+rVV10 single point, 2 runs (8 atoms): 8 s (3×3×3 k-mesh) and 12 s (32 k-points, spin-polarised) on 4 vCPUs (AMD EPYC).", "Our DFT code, r²SCAN+rVV10 relaxation (8 atoms, 32 k-points, 6 steps): 23 s on 4 vCPUs (AMD EPYC).", "Our DFT code, r²SCAN+rVV10 relaxation (8 atoms, 144 k-points, 6 steps): 25 s on 16 vCPUs (Intel Xeon).", "Our DFT code, r²SCAN+rVV10 single point with band energies (8 atoms, 36 k-points, bands at 58 k-points): 11 s on 16 vCPUs (Intel Xeon).", "Our DFT code, r²SCAN+rVV10 single point with band energies (8 atoms, 36 k-points, bands at 5 k-points): 9 s on 4 vCPUs (AMD EPYC).", "Our DFT code, r²SCAN+rVV10+SOC single point with band energies, 2 runs (8 atoms, 3×3×3 k-mesh): 8 s (bands at 10 k-points) and 8 s (with a search for the band edges over many further k-points) on 16 vCPUs (AMD EPYC).", "Together these used 18 vCPU-minutes."]}}